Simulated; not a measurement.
{"formula": "K2NaInI4", "space_group": "P2/m", "property": "refractive index and optical absorption", "method": {"name": "r²SCAN+rVV10 by independent particles, moved to HSE06's gap, without excitons, local fields, phonons or spin–orbit coupling", "program": "dft", "known_error": "In our tests on 54 crystals with direct gaps over 1.2 eV, it missed the refractive index measured below the gap by 3% on average, while Abbe numbers were about a quarter too high, and absorption near the edge was often only half the measured."}, "notes": ["If p, d or f levels of I form a band edge, spin–orbit coupling mixes them, which can shrink the spread between polarisations.", "The onsets share the error of HSE06's gap. In our tests on 31 oxides and halides of Zn, Cd, Ga, In, Ge, Sn or Sb, HSE06's gap was nearly always narrower than the measured one, by 0.55 eV on average.", "Coordinates of k are in the reciprocal axes of the conventional cell.", "The remaining notes are on the crystal's structure and ground state.", "The gap of a halide in r²SCAN+rVV10 is typically 25 to 35% too narrow, by our tests."], "caution": "Some of these results are doubtful; see the notes after them.", "structure": {"cell": {"a": 8.355, "b": 4.825, "c": 8.46, "beta": 109.22}, "sites": [["K", "1a", 0, 0, 0], ["K", "1f", 0, 0.5, 0.5], ["Na", "1e", 0.5, 0.5, 0], ["In", "1g", 0.5, 0, 0.5], ["I", "2m", 0.2668, 0, 0.7666], ["I", "2n", 0.2596, 0.5, 0.2406]], "relaxed_in": "r²SCAN+rVV10", "starting_structure": "a calculated one from the Alexandria database"}, "values": {"refractive_index_at_long_wavelengths": 1.95, "electronic_permittivity": 3.81, "refractive_index_at_589_nm": 2.04, "refractive_index_at_589_nm_by_polarisation": {"at 8° from a": 2.02, "along b": 2.04, "nearly perpendicular to the ab plane": 2.05}, "birefringence_at_long_wavelengths": 0.027, "birefringence_at_589_nm": 0.031, "abbe_number": 15, "onset_of_direct_absorption_at_1_per_μm_eV": 3.55, "onset_above_band_gap_eV": 0.15, "onset_of_direct_absorption_at_10_per_μm_eV": 3.94, "direct_absorption_at_589_nm_per_μm": 0, "efficiency_of_an_ideal_solar_cell_0.5_μm_thick_by_direct_absorption_percent": 1.0}, "ground_state": {"method": "r²SCAN+rVV10", "program": "dft", "energy_above_hull_meV_per_atom": 34, "magnetic_order": "none"}, "notes_on_the_results": {"notes": ["Every transition is moved up by 0.39 eV, which makes the least direct gap 3.52 eV, as in HSE06. The band gap in HSE06 is 3.41 eV, and without phonons nothing is absorbed between the two.", "The transition across r²SCAN+rVV10's least direct gap, at the zone-boundary point k = (0.5, 0, 0), is allowed: its Kane energy 2|p|²/m is 1.05 eV, as a mean over polarisations.", "Some polarisation reaches 1 per μm at 3.53 eV, and at 3.87 eV all of them do, a spread of 0.34 eV. The first polarisation lies at 44° from a and the last along b, 90° apart.", "Up to 11 eV, the mean ε₂, smoothed by 0.1 eV, has peaks of 3.1 at 4.5 eV, 5.6 at 5.7 eV and 5.1 at 7.0 eV.", "Spin–orbit coupling, which is left out, narrows the least direct gap by 0.08 eV, and may move the onsets by as much."]}, "run_times": {"this_property": ["HSE06 single point with band energies (8 atoms, 16 k-points, bands at 2 k-points): 20 s on 16 vCPUs (Intel Xeon).", "r²SCAN+rVV10 single point with independent-particle optics (8 atoms, 54 k-points, 108 bands, k·p interpolation between the k-points): 92 s on 4 vCPUs (Intel Xeon).", "r²SCAN+rVV10 single point with independent-particle optics (8 atoms, 54 k-points, 1 k-point for the optics, 22 empty bands): 44 s on 4 vCPUs (Intel Xeon).", "Together these used 14 vCPU-minutes."]}}